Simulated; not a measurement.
{"material": "amorphous SiO₂/largely crystalline HfO₂ with an oxide layer of 50% Al and 50% In", "family": "dipole layers between amorphous silica and largely crystalline hafnia", "design": {"dopant": "Al", "codopant": "In", "share": 50}, "added_cations_1e14_per_cm2": {"Al": 3.63, "In": 3.63}, "method": "Learned potentials made this structure. NEP89 quenched the two films, and PET-MAD relaxed them, and then, with every mass set to 25 u, melted the middle of the stack at 5000 K, held it at 3200 K for 4.5 ps, cooled it to 1400 K in 9 ps and then to 100 K, and relaxed it. r²SCAN at 500 eV (PAW, Γ point, dipole correction) then relaxed it for up to 12 steps, towards 0.12 eV/Å. Atoms tagged 0 stayed where the potentials put them, and those tagged 2 moved as one body. The undoped stacks' and crystalline oxides' values were calculated beforehand in the DFT code, with the same PAW files. A threshold shift is the vacuum step of a blank, which is the same stack with a layer of HfO₂, less this stack's.", "check_against_measurements": "This method missed its check: for six elements, differences between mean shifts were 0.32 V off, where 0.25 was allowed and predicting no change gives 0.44. That supports a large change's direction, and not its size. The other quantities are unchecked. Measured with Al alone, in other stacks: +40 mV for each 10¹⁴/cm² (Suarez-Segovia et al., IEEE Electron Device Letters), and +0.12 V for 0.56 nm of its oxide (Zheng et al., IEEE Transactions on Electron Devices, 2022). No measured shift was compared for In.", "limits": "There is no silicon channel, gate metal or fixed charge, and the layer was put at the interface by hand. The potentials have no explicit long-range electrostatics. PET-MAD's energies favour large dipoles more than r²SCAN's do, so it probably exaggerates differences between layers. The slab's free faces can set its gap. The melt's height is fixed by an assumed volume for each oxide, which the added thickness mostly repeats.", "note": "This is one small glass. Its step scatters from glass to glass by 0.6 to 1.2 V, depending on the layer, so only the mean of many is a prediction. A state's shares are as the DFT code divides it among the atoms, and another division would give other shares.", "zero_of_the_shifts": "The blank only adds HfO₂ to HfO₂, which should shift nothing, yet its vacuum step lies 0.26 ± 0.05 V from that of the stack with no layer, for an unknown cause. So the zero of these shifts is unsure by about that much, and those from the blank were mostly more negative than the measured ones.", "threshold_shift_of_all_cells_V": {"mean": 0.037, "standard_error": 0.075, "cells": 128, "mean_from_the_stack_with_no_layer": 0.302}, "r2SCAN": {"vacuum_step_hafnia_less_silica_eV": -0.471, "slab_gap_eV": 2.663, "highest_filled_state_shares": {"O": 0.95, "Si": 0.0, "Hf": 0.01, "In": 0.03, "Al": 0.01}, "lowest_empty_state_shares": {"O": 0.54, "Si": 0.04, "Hf": 0.03, "In": 0.39, "Al": 0.01}, "threshold_shift_V": -1.528, "largest_force_left_eV_per_angstrom": 0.089, "dopants": {"Al": {"effective_coordination_number": 4.15, "oxygen_bond_angstrom": 1.775, "share_of_its_oxygens_on_Si": 0.17, "share_of_its_oxygens_on_Hf": 0.5}, "In": {"effective_coordination_number": 3.97, "oxygen_bond_angstrom": 2.07, "share_of_its_oxygens_on_Si": 0.36, "share_of_its_oxygens_on_Hf": 0.5}}, "Si_O_Si_bridges": 44, "oxygens_on_one_Si": 7, "O_O_bonds": 0}, "HSE06_on_that_structure": {"vacuum_step_hafnia_less_silica_eV": -0.565, "slab_gap_eV": 3.754}, "structure_from_the_learned_potentials": {"cell_angstrom": [10.5, 10.5, 29.0], "elements": "O O O O Si O O Si O O O Si O O Si O O Si O O O O O O O O O O Si O Si O Si O O Si O Si O O O O Si O Si O O Si O O Si Si Si O O Si O O O O O Si Si O Si Si O Si Si Si O O O O O O O O O O O Hf Hf O Hf Hf O O O O O O O O O O O O O Hf O Hf O Hf O O O Hf O O O O Hf O O O O O Hf O Hf O Hf Hf Hf Hf Hf Hf Hf Hf O O O Hf Hf O O Hf O O O Hf O Hf In O O Al O Al O Al O O O O In In O Al O O In O", "tags": "10111101010011110011001101001001100010001001010101010111000000010100100111211111222121211122212122222212121112221111221211211111212212222222111211111111111111111111", "positions_angstrom": [[1.15, 1.979, 10.172], [8.316, 8.392, 5.567], [5.771, 4.699, 12.143], [2.083, 0.463, 12.073], [2.671, 1.751, 11.294], [6.725, 6.544, 10.553], [6.318, 6.711, 5.389], [6.839, 1.947, 14.451], [1.421, 1.264, 5.643], [6.415, 0.699, 10.494], [6.534, 1.057, 6.068], [5.37, 5.598, 6.08], [4.526, 9.368, 10.43], [4.512, 5.208, 9.736], [9.053, 8.986, 12.923], [10.419, 3.107, 12.302], [9.181, 1.003, 5.709], [1.27, 0.757, 8.94], [7.869, 9.988, 12.45], [8.981, 1.305, 10.945], [0.269, 9.429, 5.844], [5.67, 9.144, 5.876], [8.595, 7.508, 12.338], [3.247, 7.426, 9.245], [2.613, 5.385, 7.684], [4.432, 6.978, 11.617], [7.86, 4.992, 8.245], [8.038, 2.604, 7.426], [5.372, 5.764, 11.036], [3.978, 0.631, 5.844], [2.709, 4.539, 6.3], [9.255, 6.169, 10.186], [3.641, 8.042, 10.708], [3.137, 3.019, 6.597], [5.168, 0.045, 8.141], [8.206, 8.943, 8.468], [1.187, 9.94, 9.838], [0.126, 0.5, 6.226], [1.202, 4.577, 5.707], [2.591, 0.856, 8.013], [2.915, 3.018, 12.172], [9.595, 8.329, 7.889], [6.825, 8.054, 6.15], [7.322, 3.468, 14.958], [2.78, 1.459, 6.512], [3.854, 1.366, 10.255], [8.992, 4.563, 5.905], [8.158, 7.204, 10.803], [10.44, 6.802, 5.915], [5.267, 1.867, 14.747], [10.389, 5.257, 6.388], [1.333, 9.644, 11.454], [3.793, 6.082, 8.524], [10.43, 9.397, 12.139], [9.492, 3.565, 9.845], [7.555, 0.858, 11.668], [3.939, 5.173, 5.412], [8.042, 10.459, 7.902], [7.034, 8.044, 7.779], [0.086, 0.824, 7.839], [4.993, 6.322, 7.481], [9.786, 8.22, 6.274], [7.77, 4.099, 6.895], [8.194, 8.665, 10.044], [9.235, 4.966, 9.114], [5.013, 0.26, 9.78], [6.305, 4.276, 6.237], [5.329, 0.082, 6.518], [10.044, 2.516, 10.899], [7.97, 1.132, 6.79], [10.423, 5.112, 8.022], [2.307, 8.381, 11.558], [7.273, 3.509, 19.963], [10.468, 4.477, 17.614], [5.741, 7.006, 23.557], [1.78, 6.528, 19.325], [4.494, 3.661, 19.952], [5.239, 5.549, 17.849], [4.466, 10.472, 20.004], [1.956, 0.32, 19.674], [8.504, 1.754, 21.795], [1.784, 8.751, 23.183], [4.37, 0.002, 22.084], [7.104, 1.92, 12.807], [9.618, 3.504, 22.084], [6.197, 5.063, 19.574], [5.782, 5.249, 21.601], [8.449, 2.163, 17.746], [7.181, 9.932, 19.293], [3.677, 10.126, 15.647], [8.183, 7.0, 23.609], [2.931, 0.002, 23.608], [3.255, 5.252, 21.796], [5.698, 1.719, 18.47], [0.49, 7.004, 23.555], [1.329, 7.187, 15.505], [5.741, 3.502, 23.559], [0.533, 8.75, 21.598], [2.932, 3.502, 23.611], [1.783, 5.252, 23.183], [8.182, 0.001, 23.608], [7.036, 8.751, 23.185], [9.164, 5.446, 15.25], [1.784, 1.75, 23.184], [1.552, 4.833, 14.141], [0.532, 5.252, 21.597], [9.602, 6.847, 19.961], [1.685, 8.839, 19.572], [7.685, 5.201, 17.861], [3.254, 1.753, 21.795], [8.506, 8.751, 21.794], [8.503, 5.253, 21.793], [8.713, 4.002, 16.722], [3.382, 1.924, 17.241], [9.982, 3.416, 20.034], [3.913, 4.91, 14.451], [8.182, 3.503, 23.611], [5.782, 1.744, 21.601], [6.728, 6.901, 17.046], [0.531, 1.743, 21.599], [3.845, 1.86, 19.192], [1.899, 2.987, 18.94], [7.034, 1.75, 23.185], [3.411, 6.337, 18.101], [5.461, 8.793, 19.41], [0.23, 5.249, 19.463], [0.416, 1.612, 19.435], [1.63, 3.049, 16.841], [4.369, 3.503, 22.088], [7.355, 1.627, 19.389], [2.932, 7.002, 23.609], [5.782, 8.75, 21.601], [5.577, 8.571, 17.359], [9.62, 0.003, 22.082], [7.034, 5.252, 23.186], [3.254, 8.752, 21.794], [0.491, 3.504, 23.553], [4.37, 7.004, 22.084], [5.742, 0.003, 23.557], [0.49, 0.002, 23.555], [9.495, 0.172, 19.95], [8.739, 8.582, 19.132], [3.225, 8.538, 18.271], [9.62, 7.003, 22.082], [10.142, 4.221, 13.948], [2.514, 4.911, 16.892], [3.724, 7.072, 16.192], [2.543, 5.931, 15.319], [4.492, 6.962, 19.949], [2.838, 3.669, 13.796], [2.54, 2.408, 14.993], [3.944, 8.771, 16.585], [0.516, 1.245, 17.398], [0.166, 8.84, 18.461], [6.999, 7.286, 19.324], [7.74, 0.811, 15.157], [9.898, 7.402, 15.684], [5.93, 4.971, 14.164], [6.614, 6.542, 15.182], [3.849, 1.319, 15.62], [10.214, 2.858, 15.557], [8.518, 7.95, 17.195], [9.421, 0.965, 16.182], [9.316, 8.993, 14.495]]}, "structure_after_r2SCAN": {"cell_angstrom": [10.5, 10.5, 29.0], "elements": "O O O O Si O O Si O O O Si O O Si O O Si O O O O O O O O O O Si O Si O Si O O Si O Si O O O O Si O Si O O Si O O Si Si Si O O Si O O O O O Si Si O Si Si O Si Si Si O O O O O O O O O O O Hf Hf O Hf Hf O O O O O O O O O O O O O Hf O Hf O Hf O O O Hf O O O O Hf O O O O O Hf O Hf O Hf Hf Hf Hf Hf Hf Hf Hf O O O Hf Hf O O Hf O O O Hf O Hf In O O Al O Al O Al O O O O In In O Al O O In O", "tags": "10111101010011110011001101001001100010001001010101010111000000010100100111211111222121211122212122222212121112221111221211211111212212222222111211111111111111111111", "positions_angstrom": [[1.132, 1.965, 10.123], [8.316, 8.392, 5.567], [5.775, 4.59, 12.001], [2.13, 0.484, 12.034], [2.666, 1.75, 11.194], [6.728, 6.581, 10.602], [6.318, 6.711, 5.389], [6.514, 1.823, 14.256], [1.421, 1.264, 5.643], [6.416, 0.626, 10.414], [6.534, 1.057, 6.068], [5.37, 5.598, 6.08], [4.509, 9.332, 10.427], [4.534, 5.196, 9.686], [9.074, 9.051, 12.919], [10.368, 2.997, 12.256], [9.181, 1.003, 5.709], [1.27, 0.757, 8.94], [7.883, 10.002, 12.394], [8.941, 1.271, 10.812], [0.269, 9.429, 5.844], [5.67, 9.144, 5.876], [8.664, 7.552, 12.357], [3.232, 7.415, 9.243], [2.613, 5.385, 7.684], [4.404, 6.916, 11.595], [7.86, 4.992, 8.245], [8.038, 2.604, 7.426], [5.379, 5.737, 10.994], [3.978, 0.631, 5.844], [2.709, 4.539, 6.3], [9.242, 6.149, 10.211], [3.625, 8.008, 10.717], [3.137, 3.019, 6.597], [5.168, 0.045, 8.141], [8.206, 8.943, 8.468], [1.197, 9.94, 9.84], [0.126, 0.5, 6.226], [1.202, 4.577, 5.707], [2.591, 0.856, 8.013], [2.858, 3.11, 11.91], [9.595, 8.329, 7.889], [6.825, 8.054, 6.15], [6.941, 3.316, 14.872], [2.78, 1.459, 6.512], [3.859, 1.334, 10.193], [8.992, 4.563, 5.905], [8.174, 7.217, 10.836], [10.44, 6.802, 5.915], [4.911, 1.759, 14.331], [10.389, 5.257, 6.388], [1.36, 9.659, 11.461], [3.793, 6.082, 8.524], [10.457, 9.478, 12.168], [9.494, 3.553, 9.802], [7.537, 0.839, 11.576], [3.939, 5.173, 5.412], [8.042, 10.459, 7.902], [7.034, 8.044, 7.779], [0.086, 0.824, 7.839], [4.993, 6.322, 7.481], [9.786, 8.22, 6.274], [7.77, 4.099, 6.895], [8.216, 8.656, 10.039], [9.235, 4.966, 9.114], [4.997, 0.212, 9.763], [6.305, 4.276, 6.237], [5.329, 0.082, 6.518], [10.011, 2.471, 10.835], [7.97, 1.132, 6.79], [10.423, 5.112, 8.022], [2.296, 8.368, 11.562], [6.898, 3.259, 19.572], [10.164, 4.235, 17.283], [5.411, 6.723, 23.161], [1.456, 6.341, 18.968], [4.135, 3.39, 19.557], [4.892, 5.329, 17.441], [4.109, 10.225, 19.616], [1.589, 0.088, 19.215], [8.173, 1.472, 21.399], [1.453, 8.468, 22.788], [4.04, -0.28, 21.688], [7.021, 1.909, 12.666], [9.287, 3.222, 21.688], [5.843, 4.818, 19.172], [5.452, 4.966, 21.205], [8.238, 1.855, 17.516], [6.848, 9.706, 19.0], [3.367, 9.986, 15.283], [7.853, 6.718, 23.214], [2.601, -0.281, 23.212], [2.924, 4.97, 21.4], [5.316, 1.456, 18.056], [0.16, 6.721, 23.16], [1.048, 7.122, 15.155], [5.411, 3.219, 23.163], [0.203, 8.468, 21.202], [2.601, 3.219, 23.215], [1.453, 4.969, 22.787], [7.852, -0.281, 23.212], [6.705, 8.468, 22.789], [8.85, 5.36, 15.128], [1.454, 1.467, 22.788], [1.264, 4.792, 13.837], [0.202, 4.97, 21.201], [9.3, 6.587, 19.564], [1.258, 8.622, 19.127], [7.331, 4.999, 17.52], [2.924, 1.471, 21.399], [8.175, 8.469, 21.398], [8.173, 4.97, 21.398], [8.375, 3.714, 16.489], [3.045, 1.783, 16.855], [9.623, 3.172, 19.65], [3.626, 4.811, 14.182], [7.852, 3.221, 23.215], [5.451, 1.461, 21.206], [6.369, 6.702, 16.672], [0.201, 1.46, 21.204], [3.447, 1.608, 18.806], [1.529, 2.762, 18.592], [6.704, 1.468, 22.79], [3.088, 6.172, 17.733], [5.127, 8.566, 19.058], [-0.036, 4.992, 19.114], [0.005, 1.381, 18.999], [1.281, 2.88, 16.484], [4.038, 3.221, 21.692], [6.923, 1.372, 19.027], [2.601, 6.719, 23.213], [5.452, 8.467, 21.205], [5.231, 8.384, 17.024], [9.29, -0.28, 21.686], [6.704, 4.969, 22.79], [2.924, 8.469, 21.398], [0.161, 3.221, 23.157], [4.039, 6.721, 21.689], [5.411, -0.28, 23.161], [0.16, -0.28, 23.16], [9.28, -0.229, 19.567], [8.382, 8.338, 18.812], [2.844, 8.347, 17.886], [9.29, 6.72, 21.686], [9.838, 4.226, 13.778], [2.152, 4.776, 16.542], [3.447, 6.927, 15.83], [2.246, 5.84, 14.991], [4.164, 6.703, 19.549], [2.533, 3.618, 13.531], [2.198, 2.287, 14.623], [3.619, 8.625, 16.226], [0.248, 1.048, 16.983], [-0.199, 8.492, 17.888], [6.664, 7.071, 18.978], [7.301, 0.667, 15.017], [9.702, 7.338, 15.705], [5.638, 4.805, 14.014], [6.294, 6.513, 14.789], [3.51, 1.185, 15.238], [9.843, 2.674, 15.216], [8.071, 7.826, 16.859], [9.176, 0.634, 15.724], [9.3, 9.167, 14.516]]}, "run_times": ["melt and quench of 2 cells with the learned potential PET-MAD, 64 runs (164 atoms): 1,983 to 5,738 s each on 4 vCPUs (AMD EPYC, Intel Xeon).", "r²SCAN relaxation, 128 runs (164 atoms): 97 to 1,461 s each on 16 vCPUs (AMD EPYC, Intel Xeon).", "HSE06 single point, 4 runs (164 atoms): 412 to 609 s each on 16 vCPUs (AMD EPYC)."]}